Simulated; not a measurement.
{"formula": "Ti5Sn2As2", "space_group": "Cmce", "property": "optical response and colour of a metal", "method": {"name": "r²SCAN", "program": "dft", "known_error": "In our tests on 21 metals, its reflectance near 633 nm missed the measured one by 4 percentage points in the median, but by 19 to 28 in copper, TiN and AuAl₂, and in an earlier test by 38 in VN."}, "notes": ["The spectrum is that of independent particles, without local fields or spin–orbit coupling. The free electrons' damping isn't calculated, but taken as 0.1 eV. The transitions between bands are smeared by 0.1 eV, and their lifetimes, which would smooth peaks and dips, are left out.", "A reflectance is a flat surface's at normal incidence, and the colour is that of its mirror reflection in daylight. They and ε are means over polarisations. The film is free-standing and has that mean ε, and the sunlight is AM1.5G. The sphere is far smaller than the wavelength, and a value for a range is a mean over photon energy.", "The lowest plasmon is taken as the first energy at which ε₁ rises through zero with an ε₂ under 2, or under 5 if that zero is sharp. The strongest peak of energy loss can lie far higher. Over 8 eV ε₁ often grazes zero, so the plasmon can be many eV wide, and another zero could have counted. Its energy hasn't been tested against measurement.", "The remaining notes are on the crystal's structure and ground state.", "r²SCAN puts grey tin, the reference for Sn, about 0.1 eV per atom too far below white tin, the metal (against the real difference in Mehl et al., arXiv:2010.07168). So a metal's formation energy can be about 0.1 eV too high for each Sn atom, as our fit to measured intermetallics also finds, with a wide scatter. That changes its energy above the hull only where elemental Sn is a competing phase."], "values": {"unscreened_plasma_energy_of_free_electrons_eV": 1.76, "least_unscreened_plasma_energy_over_polarisations_eV": 1.69, "polarisation_of_plasmon_and_onset": "none, as they are those of the mean ε", "lowest_plasmon_eV": 17.85, "interband_onset_eV": null, "reflectance_percent": {"450 nm": 44, "550 nm": 46, "633 nm": 47, "650 nm": 48}, "permittivity_at_633_nm": {"ε1": 3.1, "ε2": 16}, "interband_ε2": {"0.5 eV": 81, "0.75 eV": 55, "1 eV": 39, "1.25 eV": 26, "1.5 eV": 21, "2 eV": 15, "3 eV": 14, "5 eV": 11}, "colour_CIELAB": {"L*": 73, "a*": 0, "b*": 1, "C*": 1}, "sunlight_absorbed_by_an_opaque_piece_percent": 47, "daylight_through_a_10_nm_film_percent": 29, "width_of_hyperbolic_range_eV": 0.0, "absorption_of_a_small_sphere_in_water_um2_per_um3": {"400 to 700 nm": 15, "700 to 1350 nm": 6.0}, "mean_interband_ε2_from_800_to_2500_nm": 41}, "structure": {"cell": {"a": 13.438, "b": 7.033, "c": 6.916}, "sites": [["Ti", "4a", 0, 0, 0], ["Ti", "16g", 0.1189, 0.1533, 0.3394], ["Sn", "8d", 0.2101, 0, 0], ["As", "8f", 0, 0.1422, 0.6405]], "relaxed_in": "r²SCAN", "starting_structure": "a calculated one from the Alexandria database"}, "ground_state": {"method": "r²SCAN", "program": "dft", "energy_above_hull_meV_per_atom": 80, "magnetic_order": "none"}, "notes_on_the_results": {"notes": ["The free electrons' plasma energy is 1.76 eV (1.8 along a, 1.8 along b and 1.7 along c). The mean ε₁ first rises through zero at 0.11 eV, but with an ε₂ of 214 that is too damped to count as a plasmon. The lowest zero that is sharp, or has little loss, is the plasmon at 17.85 eV.", "The mean ε₂ of the transitions between bands is already over 1 at 0.3 eV, the lowest energy that is looked at, so no onset is given. A clear window, in which it stays under 1 just above the plasmon, is looked for only where the plasmon lies under 5 eV.", "At 633 nm, depending on the polarisation, it reflects 44% along a, 48% along b and 49% along c, a contrast of 5 points.", "The absorption of a small sphere of it in water has no strong, clear peak between 0.5 and 5 eV, but rises to 43 μm² per μm³ by 5 eV. The sphere's plasmon needs ε₁ near −3.5 and a small ε₂.", "From 1.40 eV to 1.94 eV, ε₁ is negative for one polarisation and positive for another, and that is the widest of several such stretches. But to count as hyperbolic it has to be larger in size than ε₂ in both, and no such range is 0.05 eV wide. Within that stretch it comes nearest at 1.68 eV, where ε is 2.7 + 14i along a, 0.81 + 19i along b and −2.7 + 21i along c."]}, "run_times": {"this_property": ["r²SCAN single point with independent-particle optics (18 atoms, 200 k-points, 100-point k-mesh for the optics, 266 bands, k·p interpolation between the k-points): 71 s on 16 vCPUs (Intel Xeon)."]}}